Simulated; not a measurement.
{"formula": "GaSnSe3", "space_group": "Cmc2_1", "property": "Bader charges", "method": {"name": "r²SCAN+rVV10, with Bader's analysis of the density", "program": "our DFT code", "known_error": "In our tests on over 100 crystals, our DFT code's and VASP's mean charges of an element differed by 0.01 e in the median, and by about 0.3 e at most, in perchlorates, where our DFT code's match a calculation with all the electrons."}, "notes": ["Sites are numbered by element in the order of the structure's list, and are given only where an element's atoms differ by 0.05 e or more.", "A Bader charge is not an oxidation state: in a salt it's usually smaller, and in an alloy it also counts how the atoms share the space.", "Our own script averages the atoms' charges, and gives any maximum of the density on a bond between two like atoms of a non-metal or metalloid to those atoms.", "Electrons between the atoms, as in an electride, count as an atom's unless the density has a maximum there.", "The values leave out spin–orbit coupling."], "structure": {"cell": {"a": 3.882, "b": 20.573, "c": 6.619}, "sites": [["Ga", "4a", 0, 0.1198, 0], ["Sn", "4a", 0, 0.3365, 0.0608], ["Se", "4a", 0, 0.0956, 0.352], ["Se", "4a", 0, 0.2239, 0.8227], ["Se", "4a", 0, 0.4362, 0.3524]], "relaxed_in": "r²SCAN+rVV10", "starting_structure": "a calculated one from the Alexandria database"}, "values": {"mean_charges_e": {"Ga": 1.06, "Sn": 1.13, "Se": -0.73}, "charges_of_unlike_sites_e": {"Se1": -0.71, "Se2": -0.77, "Se3": -0.71}, "mean_basin_volumes_Å3": {"Ga": 15.1, "Sn": 19.6, "Se": 32.5}}, "ground_state": {"method": "r²SCAN+rVV10", "program": "our DFT code", "energy_above_hull_meV_per_atom": 66, "magnetic_order": "none"}, "run_times": {"this_property": ["Our DFT code, r²SCAN+rVV10 single point with Bader charges (10 atoms, 360 k-points): 19 s on 16 vCPUs (AMD EPYC)."]}}